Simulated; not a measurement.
{"formula": "La2CoGe2", "space_group": "C2/m", "property": "altermagnetism and spin splitting", "method": {"name": "r²SCAN", "program": "dft", "known_error": "Its classing of a given order agreed with a second analysis for all 137 antiferromagnets in our tests, so it is as sure as the calculated order and structure."}, "notes": ["These values belong to the calculated collinear order, which may well not be the real one, and another order would have others.", "In the calculated order, spins are opposed in half of the Co–Co pairs at 3.64 Å and in all at 4.27 Å. The real crystal's pattern can be another.", "The remaining notes are on the crystal's structure and ground state.", "r²SCAN puts the magnetic metals Cr, Fe and Co too low in energy beside many of their compounds, so one that has been made can seem unstable, most of all where that element is among its competing phases.", "r²SCAN can give a metal moments that are too large, or that the real one lacks, and can choose the wrong order."], "caution": "The crystal's structure or ground state is in some doubt; see the notes after the results.", "structure": {"cell": {"a": 11.622, "b": 4.267, "c": 10.623, "beta": 117.25}, "sites": [["La", "4i", 0.0065, 0, 0.3397], ["La", "4i", 0.1898, 0, 0.1097], ["Co", "4i", 0.2917, 0, 0.6538], ["Ge", "4i", 0.3177, 0, 0.4323], ["Ge", "4i", 0.4937, 0, 0.1216]], "relaxed_in": "r²SCAN", "starting_structure": "a calculated one from the Alexandria database"}, "values": {"is_altermagnet": false, "largest_spin_moment_within_a_sphere_μB": 1.52}, "ground_state": {"method": "r²SCAN", "program": "dft", "energy_above_hull_meV_per_atom": 80, "magnetic_order": "antiferromagnetic"}, "notes_on_the_results": {"notes": ["It isn't an altermagnet, since a translation takes one spin's atoms to the other's, which makes the two spins' bands the same at every k-point. None of the orders that were searched is one.", "The remaining notes are on the crystal's structure and ground state.", "Another structure of this formula, one built by analogy in space group C2/m too, with much the same sites, lies 10 meV per atom below the crystal.", "In its magnetic order, a distortion strains the crystal by up to 0.3% and shifts atoms by up to 0.07 Å, which is averaged out in the structure that is given."]}}